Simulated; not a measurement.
{"formula": "Rh5Ga2Sb", "space_group": "Pbam", "property": "Mössbauer parameters", "of": {"nucleus": "121Sb"}, "method": {"name": "r²SCAN", "program": "dft", "known_error": "In our tests its isomer shifts missed 16 measured ones by 0.5 mm/s on average, and its quadrupole couplings missed 83 measured ones of various elements, three of them Sb's, by 10% in the median."}, "notes": ["The parameters are for atoms at rest. Velocities are for the γ ray of 37.13 keV. The coupling is eQVzz, for the ground level's tabulated quadrupole moment Q of −543 mb (Stone, IAEA, INDC(NDS)-0833, 2021).", "The hyperfine field rests on the calculated magnetic order, leaves out its orbital and dipolar parts, and isn't given as a value. At Sb in Pd₂MnSb it was 15% too large (Phys. Rev. C 13, OSTI 7362589).", "The isomer shift is against InSb, from the density at the nucleus by a straight line that is fitted to the measured shifts of 16 sites. In our tests that line put InSb itself at +0.47 mm/s, and not at zero. How well it ranks similar crystals hasn't been tested.", "Spin–orbit coupling is left out, which can move the gradients at and beside Sb. In our tests it moved some heavy elements' by next to nothing, and Bi's in Bi₂Se₃ by over half.", "The gradients are those of the magnetic state, whose order, uneven filling of the orbitals or slight distortion can give a site a gradient or an asymmetry that the structure's symmetry forbids."], "caution": "The crystal's structure or ground state is in some doubt; see the notes after the results.", "structure": {"cell": {"a": 5.446, "b": 10.399, "c": 4.157}, "sites": [["Rh", "2a", 0, 0, 0], ["Rh", "4g", 0.1482, 0.2695, 0], ["Rh", "4h", 0.1721, 0.6113, 0.5], ["Ga", "4h", 0.121, 0.8534, 0.5], ["Sb", "2c", 0, 0.5, 0]], "relaxed_in": "r²SCAN", "starting_structure": "a calculated one from the Alexandria database"}, "values": {"sites": {"Sb": {"isomer_shift_mm_per_s": 3.1, "quadrupole_coupling_mm_per_s": -4.88, "Vzz_1e21_V_per_m2": 11.1, "asymmetry": 0.01, "Vzz_axis": "towards a neighbouring Rh", "contact_hyperfine_field_T": null}}}, "ground_state": {"method": "r²SCAN", "program": "dft", "energy_above_hull_meV_per_atom": 21, "magnetic_order": "ferromagnetic", "kind_of_order_is_decided_in_this_method": false}, "notes_on_the_results": {"notes": ["At Sb the calculation gives a contact hyperfine field of −0.1 T, counted as positive along the crystal's net spin moment.", "By Löwdin's projections, Sb's valence shell holds 1.40 s and 3.13 p electrons, of which the p orbital along the axis of Vzz holds 1.01 electrons, and the two across it 1.06 each on average. These counts move charge from anions to cations, so they compare only between sites with like neighbours, and to about 0.03 electron. In our tests an imbalance of under 0.2 electron followed the gradient poorly. In a few test crystals an s electron was worth about −19 mm/s of shift, and a p electron +1.", "The remaining notes are on the crystal's structure and ground state.", "DFT often gives a metal weak moments that the real one lacks, so this one's may not be real."]}, "run_times": {"this_property": ["r²SCAN single point with electric field gradients, 2 runs (16 atoms, spin-polarised): 1.8 min (378 k-points) and 1.8 min (780 k-points) on 16 vCPUs.", "r²SCAN single point (16 atoms, 378 k-points, spin-polarised): 2.5 min on 16 vCPUs (Intel Xeon).", "Together these used 98 vCPU-minutes."]}}